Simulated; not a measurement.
{"formula": "KRuP", "space_group": "P4/nmm", "property": "relaxed structure and formation energy", "method": {"name": "r²SCAN+rVV10", "program": "dft", "known_error": "On layered crystals in our tests, it missed measured formation enthalpies by 0.08 eV per atom and volumes by 1.9% on average. Its competing phases and elements may have used any of our builds. Put on one zero, their energies agreed within 0.13 meV per atom in nine of ten, but about one magnetic run in fifty ended in another state."}, "notes": ["A learned potential took the relaxation's first steps, and DFT finished it. No distortion of lower symmetry was looked for, except any that an order of spins or orbitals brings, so the crystal may be unstable against one.", "The hull is built from a list of measured and predicted phases of these elements, in the same method. Most of those were relaxed by a learned potential and then loosely by DFT, which in a few left the potential's cell as it was.", "In our tests the cohesive energies of 22 transition metals missed by 0.4 eV per atom on average, and a compound carries its elements' errors in proportion.", "The states at the Fermi level are averaged over about 0.1 eV.", "The formation energy is relative to bcc K, hcp Ru and black P (measured enthalpies usually start from red P or else from white P, which lies higher).", "Our list of phases has no other structure of this formula, so none was compared."], "structure": {"origin_choice": 2, "cell": {"a": 4.017, "c": 10.07}, "sites": [["K", "2c", 0.25, 0.25, 0.2844], ["Ru", "2a", 0.75, 0.25, 0], ["P", "2c", 0.25, 0.25, 0.8865]], "relaxed_in": "r²SCAN+rVV10", "before_relaxation": {"source": "a calculated one, made by putting other elements into a structure from the Materials Project or the Crystallography Open Database and relaxing it with the learned potential PET-OMat", "space_group": "P4/nmm", "origin_choice": 2, "cell": {"a": 4.067, "c": 10.669}, "sites": [["K", "2c", 0.25, 0.25, 0.2725], ["Ru", "2a", 0.75, 0.25, 0], ["P", "2c", 0.25, 0.25, 0.8939]]}}, "values": {"formation_energy_eV_per_atom": -0.639, "energy_above_hull_meV_per_atom": 0, "cohesive_energy_eV_per_atom": 4.36, "band_gap_eV": 0.0, "states_at_fermi_level_per_eV_per_atom": 0.34, "unenhanced_sommerfeld_coefficient_mJ_per_K2_per_mol_of_atoms": 0.8, "density_g_per_cm3": 3.5, "volume_Å3_per_atom": 27.09, "magnetic_order": "none", "dimensions_of_bonding": 2, "is_polar": false, "nearest_neighbours_Å": {"Ru–P": 2.31, "K–P": 3.32}, "neighbours": {"K": "4 P at 3.32 Å [KP₄, all to one side, with angles of 74 and 118°]", "Ru": "4 P at 2.31 Å and 4 Ru at 2.84 Å [RuP₄ tetrahedron, angles 104 to 121°]", "P": "4 Ru at 2.31 Å and 4 K at 3.32 Å"}, "shortest_distances_of_other_pairs_Å": {"K–Ru": 3.5}, "lowest_mixture_of_other_formulas": [{"formula": "KRu2P2", "space_group": "I4/mmm", "share_of_atoms": 0.833, "formation_energy_eV_per_atom": -0.706, "structure_is_from": "the Materials Project"}, {"formula": "K", "share_of_atoms": 0.167}], "energy_above_that_mixture_meV_per_atom": -51}, "notes_on_the_results": {"notes": ["Through its 4 P, Ru shares edges with 4 Ru, and corners with 4 Ru (Ru–P–Ru 121°). That count leaves out K.", "The strongest bonds, judged by their lengths, form layers, and the shortest contact between those is K–K at 5.19 Å.", "The relaxed crystal is itself among the listed phases, one from OQMD.", "No lower state came from starting with parallel or opposed spins."]}, "run_times": {"relaxation_and_ground_state": ["r²SCAN+rVV10 single point, 9 runs: from 7 s to 37 s (both of those: 6 atoms, 196 k-points, spin-polarised, light settings) on 4 vCPUs, summing to 2.4 min.", "r²SCAN+rVV10 single point, 2 runs (12 atoms, spin-polarised, light settings): 6 s (100 k-points) and 19 s (108 k-points) on 16 vCPUs.", "r²SCAN+rVV10 relaxation, 2 runs (6 atoms): 17 s (256 k-points, 6 steps) and 22 s (576 k-points, 5 steps) on 4 vCPUs (Intel Xeon 6975P-C).", "r²SCAN+rVV10 single point with band energies (6 atoms, 294 k-points, bands at 148 k-points): 14 s on 4 vCPUs (Intel Xeon 6975P-C).", "Together these used 20 vCPU-minutes."]}}